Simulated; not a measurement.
{"formula": "Ra4AsBr4", "space_group": "C2/m", "property": "electric field gradients and quadrupole couplings", "method": {"name": "r²SCAN+rVV10", "program": "dft", "known_error": "In our tests on 74 crystals, 83 quadrupole couplings of various elements lay typically 10% from the measured ones, and within 25% four times in five, though small ones can be far off."}, "notes": ["The gradients are for atoms at rest. Vzz is the tensor's principal value of largest size. A coupling is the size of eQVzz/h, for the isotope's tabulated quadrupole moment Q (Stone, IAEA, INDC(NDS)-0833, 2021). A site's number counts its element's sites in the structure's order.", "We haven't compared a gradient at Ra1 and Ra2 with measurement, so the known error doesn't cover it.", "The values leave out spin–orbit coupling.", "The remaining notes are on the crystal's structure and ground state.", "Nearly all the compounds of Ra from which the hull is built are copies of like elements' compounds, so a missing competing phase is likelier than usual."], "caution": "Some of these results are doubtful; see the notes after them.", "values": {"sites": {"Ra1": {"Vzz_1e21_V_per_m2": -14.1, "asymmetry": 0.31}, "Ra2": {"Vzz_1e21_V_per_m2": 12.3, "asymmetry": 0.91}, "As": {"Vzz_1e21_V_per_m2": -1.2, "asymmetry": 0.85, "isotope": "75As", "quadrupole_coupling_size_MHz": 9.03, "highest_NQR_line_MHz": 5.03}, "Br1": {"Vzz_1e21_V_per_m2": -3.13, "asymmetry": 0.47, "Vzz_axis": "at 78° to its shortest bond (to Ra)", "isotope": "79Br", "quadrupole_coupling_size_MHz": 23.3, "highest_NQR_line_MHz": 12.1}, "Br2": {"Vzz_1e21_V_per_m2": 1.56, "asymmetry": 0.07, "Vzz_axis": "towards a neighbouring Ra", "isotope": "79Br", "quadrupole_coupling_size_MHz": 11.6, "highest_NQR_line_MHz": 5.82}}}, "structure": {"cell": {"a": 15.583, "b": 4.893, "c": 12.248, "beta": 121.72}, "sites": [["Ra", "4i", 0.2047, 0, 0.2891], ["Ra", "4i", 0.407, 0, 0.0918], ["As", "2a", 0, 0, 0], ["Br", "4i", 0.1875, 0, 0.7911], ["Br", "4i", 0.3852, 0, 0.6085]], "relaxed_in": "r²SCAN+rVV10", "starting_structure": "a guess, made by putting other elements into another crystal's structure, with its cell estimated from like compounds, by learned potentials and a fit to DFT's volumes"}, "ground_state": {"method": "r²SCAN+rVV10", "program": "dft", "energy_above_hull_meV_per_atom": 92, "magnetic_order": "none"}, "notes_on_the_results": {"notes": ["By Löwdin's projections, Br1's p orbital along the axis of Vzz holds 1.82 electrons, and the two across it 1.78 each on average; Br2's p orbital along the axis of Vzz holds 1.79 electrons, and the two across it 1.82 each on average. These counts move charge from anions to cations, so they compare only between sites with like neighbours, and to about 0.03 electron. In our tests an imbalance of under 0.2 electron followed the gradient poorly.", "At Ra1, Ra2 and As, a coarser mesh of k-points may change the gradient by up to a quarter, or by 0.04 × 10²¹ V/m² where it is small.", "Where the asymmetry is near 1, Vzz's sign and axis say little."]}, "run_times": {"this_property": ["r²SCAN+rVV10 single point with electric field gradients, 2 runs (9 atoms): 33 s (480 k-points) and 72 s (1,080 k-points) on 16 vCPUs (Intel Xeon).", "r²SCAN+rVV10 single point (9 atoms, 240 k-points): 28 s on 16 vCPUs (Intel Xeon).", "Together these used 35 vCPU-minutes."]}}